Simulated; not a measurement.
{"material": "amorphous Al₅₄Hf₄₆ oxynitride with 14% N", "family": "amorphous high-κ oxides", "design": {"base": "Hf", "second": "Al", "second_percent": 54, "third": null, "third_percent": 0, "fourth": null, "fourth_percent": 0, "nitrogen": 14}, "nominal_atomic_percent": {"Al": 20.64, "Hf": 17.58, "N": 8.65, "O": 53.14}, "method": "One cell of this glass, which learned potentials quenched from the melt and DFT then relaxed. One cell's values scatter about the glass's. Springs kept the hot anions from pairing. So fast a quench leaves more disorder than a real glass has, and the composition may really crystallise or unmix. VASP then calculated the cells in r²SCAN+rVV10 at one k-point, without spin. A cell counts as relaxed if no force is over 0.15 eV/Å. A learned potential proposes how the ions follow a strain or a field, and directions in which it slides are pinned. That can leave one cell's modulus a fifth too high. The moduli are Voigt's averages, an upper bound. Neighbours are counted within 1.32 times the cation's usual distance to its three nearest anions, and their means are over the cations. The mean bond length averages each kind of bond's median. The formation energy is from the elements' crystals and molecules, whose runs had their own cutoff and k-meshes, with no correction. The electrons' responses are plain r²SCAN's. The spectrum is of independent electrons on a finer mesh, with the empty bands raised by HSE06's shift. Tauc's line is fitted where α is 30,000 to 200,000 per cm, and no gap is given where it ends well below the cells' lowest transitions. The index is at 633 nm, from ε∞ in a finite field, with that spectrum's dispersion.", "check_against_measurements": {"summary": "Against measurements on dense films and bulk glasses of oxides and oxynitrides, this method's mean error, and its root-mean-square error in a change, were: density 1% low and 5% (45 cases); Young's modulus 18% low and 21% (29 cases); index 1% high and 3% (34 cases); dielectric constant κ 3% low and 37% (76 cases); Tauc gap 13% low and 23% (31 cases, and 1 with no value). Over amorphous materials of all sorts, they were 1% high and 2% for 50 bond lengths, and 1% high and 13% for 53 coordination numbers. No formation energy or thermal conductivity was compared.", "properties": {"density": {"bar": "met", "least_change_taken_as_resolved": "12%"}, "Young's modulus": {"bar": "missed, with an error in a change of 21% (23% among films), against a bar of 11% and 64% for predicting no change", "least_change_taken_as_resolved": "26%"}, "refractive index": {"bar": "missed, with an error in a change of 4.1% among films, against a bar of 3.5% and 19% for predicting no change", "least_change_taken_as_resolved": "7%"}, "dielectric constant κ": {"bar": "missed, with an error in a change of 37% (45% among films), against a bar of 15% and 90% for predicting no change", "least_change_taken_as_resolved": "57%"}, "Tauc gap": {"bar": "missed, with an error in a change of 23%, against a bar of 9% and 39% for predicting no change", "least_change_taken_as_resolved": "26%"}, "mean bond length": {"bar": "missed, with an error in a change of 2.7% among films, against a bar of 2% and 22% for predicting no change", "least_change_taken_as_resolved": "4%"}, "mean coordination number": {"bar": "missed, with an error in a change of 13% (15% among films), against a bar of 10% and 69% for predicting no change", "least_change_taken_as_resolved": "17%"}}}, "atoms_in_the_cell": {"Al": 21, "Hf": 18, "N": 9, "O": 54}, "density_g_per_cm3": 6.757, "youngs_modulus_gpa": 145.998, "mean_coordination": 5.231, "mean_bond_length_angstrom": 1.992, "formation_energy_ev_per_atom": -3.153, "static_dielectric_constant": 15.309, "refractive_index": 1.997, "tauc_gap_ev": 4.724, "bulk_modulus_gpa": 108.849, "shear_modulus_gpa": 57.189, "electronic_dielectric_constant": 3.87, "hse06_gap_between_levels_at_gamma_ev": 4.689, "failures": [], "structure_from_the_learned_potential": {"cubic_cell_side_angstrom": 10.562, "positions_angstrom": {"Al": [[5.018, 4.431, 1.477], [7.678, 10.024, 1.886], [5.078, 10.011, 1.04], [6.532, 7.133, 1.19], [8.125, 6.238, 9.255], [8.421, 10.514, 4.693], [1.903, 4.825, 1.067], [3.315, 1.346, 3.412], [1.779, 3.524, 8.982], [10.287, 2.303, 0.573], [8.507, 8.894, 7.317], [1.477, 0.666, 9.52], [6.104, 7.309, 7.175], [10.536, 5.189, 7.511], [6.474, 8.133, 4.055], [6.509, 0.435, 8.843], [10.084, 4.767, 10.526], [3.068, 4.984, 3.993], [7.592, 2.455, 0.445], [10.045, 1.933, 7.654], [10.215, 7.573, 1.584]], "Hf": [[8.581, 5.201, 2.363], [2.837, 6.073, 6.714], [4.338, 2.182, 10.369], [4.018, 5.741, 9.561], [3.063, 8.455, 3.552], [5.438, 0.029, 5.832], [10.433, 6.624, 4.94], [0.981, 8.849, 6.828], [6.162, 2.258, 3.098], [6.568, 3.337, 7.951], [0.712, 3.101, 3.782], [0.537, 10.322, 2.589], [8.515, 3.481, 5.264], [2.159, 8.37, 0.234], [9.573, 9.904, 10.042], [3.908, 9.431, 8.327], [5.849, 5.232, 4.582], [2.401, 1.615, 6.671]], "N": [[0.939, 3.645, 0.017], [2.662, 1.906, 8.839], [3.518, 0.054, 6.549], [7.28, 4.098, 3.542], [4.936, 0.145, 9.859], [2.45, 5.101, 8.397], [8.92, 3.64, 0.846], [5.989, 2.951, 1.12], [10.271, 1.26, 9.461]], "O": [[5.592, 8.999, 7.303], [6.453, 7.027, 5.459], [6.644, 6.729, 2.928], [0.776, 6.714, 7.02], [9.622, 8.227, 5.942], [8.473, 2.586, 7.172], [0.709, 0.652, 6.954], [4.65, 4.146, 3.192], [2.45, 6.379, 0.425], [5.376, 5.956, 0.666], [3.7, 6.601, 3.59], [7.677, 7.403, 7.996], [9.35, 9.262, 1.572], [7.118, 1.982, 9.417], [7.845, 9.876, 8.959], [9.395, 5.223, 6.143], [7.598, 9.387, 3.581], [7.657, 1.558, 4.38], [7.632, 9.976, 6.162], [1.448, 8.12, 4.862], [3.879, 7.884, 9.634], [9.846, 4.511, 3.76], [8.442, 0.879, 0.938], [10.038, 9.16, 8.178], [4.832, 6.27, 7.724], [9.443, 6.991, 3.172], [3.547, 4.133, 0.518], [4.83, 1.387, 4.362], [0.502, 3.44, 7.691], [1.213, 10.466, 0.576], [3.692, 1.549, 1.708], [6.15, 0.434, 2.119], [1.939, 9.592, 8.921], [1.593, 5.289, 5.074], [1.261, 8.306, 2.223], [9.763, 5.608, 9.04], [7.18, 4.875, 8.922], [0.138, 8.095, 10.455], [2.903, 8.064, 7.055], [5.929, 1.265, 7.337], [3.712, 9.016, 1.608], [6.638, 4.132, 6.063], [4.056, 4.878, 5.518], [2.003, 4.337, 2.733], [2.426, 2.367, 4.644], [0.324, 1.835, 2.247], [10.257, 2.472, 5.323], [4.951, 9.039, 4.343], [10.047, 10.466, 4.179], [2.323, 10.469, 3.526], [6.51, 8.855, 1.022], [10.542, 5.789, 1.309], [8.073, 6.57, 0.498], [4.854, 3.623, 8.988]]}}, "structure_relaxed_by_dft": {"cubic_cell_side_angstrom": 10.544, "positions_angstrom": {"Al": [[4.993, 4.432, 1.469], [7.67, 10.005, 1.887], [5.078, 9.985, 1.036], [6.527, 7.12, 1.179], [8.127, 6.234, 9.232], [8.416, 10.509, 4.695], [1.875, 4.823, 1.075], [3.305, 1.333, 3.405], [1.787, 3.518, 8.967], [10.288, 2.283, 0.565], [8.496, 8.9, 7.329], [1.469, 0.667, 9.485], [6.092, 7.298, 7.16], [0.023, 5.182, 7.506], [6.459, 8.125, 4.043], [6.497, 0.445, 8.816], [10.071, 4.746, 10.511], [3.049, 4.93, 4.005], [7.586, 2.444, 0.446], [10.039, 1.934, 7.576], [10.208, 7.542, 1.589]], "Hf": [[8.555, 5.167, 2.351], [2.838, 6.081, 6.684], [4.336, 2.172, 10.35], [4.009, 5.723, 9.538], [3.061, 8.426, 3.55], [5.452, 0.044, 5.805], [10.405, 6.624, 4.947], [0.975, 8.864, 6.806], [6.133, 2.273, 3.089], [6.547, 3.349, 7.934], [0.694, 3.077, 3.792], [0.536, 10.284, 2.579], [8.485, 3.488, 5.269], [2.161, 8.346, 0.218], [9.562, 9.894, 10.037], [3.908, 9.43, 8.301], [5.804, 5.247, 4.568], [2.4, 1.631, 6.651]], "N": [[0.946, 3.625, 0.016], [2.67, 1.899, 8.826], [3.526, 0.081, 6.527], [7.246, 4.117, 3.549], [4.931, 0.138, 9.843], [2.416, 5.111, 8.372], [8.914, 3.621, 0.855], [5.991, 2.972, 1.12], [10.251, 1.268, 9.415]], "O": [[5.576, 8.987, 7.27], [6.442, 7.028, 5.447], [6.61, 6.732, 2.915], [0.78, 6.718, 6.994], [9.599, 8.235, 5.938], [8.44, 2.596, 7.176], [0.731, 0.612, 6.935], [4.625, 4.119, 3.182], [2.456, 6.364, 0.433], [5.363, 5.95, 0.66], [3.723, 6.56, 3.657], [7.66, 7.402, 7.988], [9.343, 9.231, 1.592], [7.074, 1.99, 9.412], [7.834, 9.87, 8.929], [9.397, 5.211, 6.148], [7.584, 9.383, 3.587], [7.642, 1.565, 4.374], [7.624, 9.98, 6.165], [1.441, 8.093, 4.84], [3.872, 7.868, 9.597], [9.798, 4.455, 3.753], [8.437, 0.859, 0.923], [10.033, 9.138, 8.183], [4.811, 6.261, 7.694], [9.425, 6.955, 3.163], [3.527, 4.126, 0.516], [4.818, 1.381, 4.345], [0.527, 3.427, 7.666], [1.173, 10.449, 0.559], [3.691, 1.554, 1.706], [6.146, 0.442, 2.106], [1.946, 9.576, 8.912], [1.571, 5.262, 5.074], [1.274, 8.278, 2.22], [9.752, 5.58, 9.021], [7.156, 4.886, 8.918], [0.137, 8.066, 10.443], [2.895, 8.076, 7.021], [5.914, 1.283, 7.319], [3.712, 8.983, 1.602], [6.619, 4.158, 6.06], [4.032, 4.811, 5.53], [1.979, 4.316, 2.739], [2.427, 2.366, 4.63], [0.325, 1.818, 2.254], [10.243, 2.453, 5.376], [4.938, 9.03, 4.322], [10.042, 10.466, 4.179], [2.329, 10.432, 3.523], [6.516, 8.84, 1.011], [0.013, 5.763, 1.312], [8.073, 6.549, 0.499], [4.83, 3.639, 8.979]]}}, "run_times": ["melt and quench on the learned potential PET-MAD-S 1.6 (with VASP's single points, to correct its pressure), 6 runs (97 to 102 atoms): 4,906 to 5,491 s each on 4 vCPUs (AMD EPYC).", "r²SCAN+rVV10 relaxation in VASP, 6 runs (97 to 102 atoms): 179 to 597 s each on 16 vCPUs (AMD EPYC, Intel Xeon).", "r²SCAN response to a field in VASP, 4 runs (97 to 102 atoms): 726 to 1,100 s each on 16 vCPUs (AMD EPYC, Intel Xeon).", "r²SCAN+rVV10 force constants in VASP, 4 runs (97 to 102 atoms): 392 to 576 s each on 16 vCPUs (AMD EPYC).", "r²SCAN+rVV10 elastic constants in VASP, 6 runs (97 to 102 atoms): 635 to 1,120 s each on 16 vCPUs (AMD EPYC).", "HSE06 levels in VASP, 4 runs (97 to 102 atoms): 131 to 194 s each on 16 vCPUs (AMD EPYC, Intel Xeon).", "r²SCAN optical spectrum in VASP, 4 runs (97 to 102 atoms): 330 to 740 s each on 16 vCPUs (AMD EPYC, Intel Xeon)."]}